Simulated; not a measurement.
{"formula": "PrCuGa3", "space_group": "I4mm", "property": "electric field gradients and quadrupole couplings", "method": {"name": "r²SCAN", "program": "our DFT code", "known_error": "In our tests on 74 crystals, 83 quadrupole couplings of various elements lay typically 10% from the measured ones, and within 25% four times in five, though small ones can be far off."}, "notes": ["The gradients are for atoms at rest. Vzz is the tensor's principal value of largest size. A coupling is the size of eQVzz/h, for the isotope's tabulated quadrupole moment Q (Stone, IAEA, INDC(NDS)-0833, 2021). A site's number counts its element's sites in the structure's order.", "In our tests on five metals of lanthanides with 4f in the core, each relaxed in both codes, our DFT code's and VASP's gradients at atoms other than the lanthanide and Pt differed by up to a quarter, and small ones and their asymmetries by more.", "Any hyperfine field from the 4f moments of Pr is left out.", "The remaining notes are on the crystal's structure and ground state.", "Pr is calculated as trivalent, with its 4f electrons held in the core, so their moment and levels are left out. Its PAW file is pslibrary's, regenerated with an added f projector that was set by agreement with VASP."], "caution": "Some of these results are doubtful; see the notes after them.", "values": {"sites": {"Pr": {"Vzz_1e21_V_per_m2": null}, "Cu": {"Vzz_1e21_V_per_m2": -0.43, "asymmetry": 0.0, "Vzz_axis": "along c (towards a neighbouring Ga)", "isotope": "63Cu", "quadrupole_coupling_size_MHz": 2.31, "highest_NQR_line_MHz": 1.16}, "Ga1": {"Vzz_1e21_V_per_m2": -1.72, "asymmetry": 0.0, "isotope": "69Ga", "quadrupole_coupling_size_MHz": 7.1, "highest_NQR_line_MHz": 3.55}, "Ga2": {"Vzz_1e21_V_per_m2": 6.55, "asymmetry": 0.67, "isotope": "69Ga", "quadrupole_coupling_size_MHz": 27.1, "highest_NQR_line_MHz": 14.5}}}, "structure": {"cell": {"a": 4.23, "c": 10.39}, "sites": [["Pr", "2a", 0, 0, 0], ["Cu", "2a", 0, 0, 0.3638], ["Ga", "2a", 0, 0, 0.5934], ["Ga", "4b", 0, 0.5, 0.2487]], "relaxed_in": "r²SCAN", "starting_structure": "a measured one from the Crystallography Open Database"}, "ground_state": {"method": "r²SCAN", "program": "our DFT code", "energy_above_hull_meV_per_atom": 0, "magnetic_order_without_4f_moments": "none"}, "notes_on_the_results": {"notes": ["In 10²¹ V/m², Vzz comes out as +5.61 (asymmetry 0.00) at Pr. That isn't given as a value, since the 4f electrons are frozen as a round shell, which leaves out their own gradient.", "At Cu, a coarser mesh of k-points changes the gradient by 17%.", "By Löwdin's projections, Cu's d orbitals hold 9.68 electrons, and dxy + dx²−y² − (dxz + dyz)/2 − dz² is −0.01, with z along the axis of Vzz. These counts move charge from anions to cations, so they compare only between sites with like neighbours, and to about 0.03 electron. A positive imbalance makes Vzz more positive, but uneven p orbitals, which aren't counted, often outweigh it.", "At Ga1 and Ga2, a coarser mesh of k-points may change the gradient by up to a quarter, or by 0.04 × 10²¹ V/m² where it is small.", "The remaining notes are on the crystal's structure and ground state.", "Learned potentials relaxed some other structures of this formula and put them higher, and DFT didn't calculate them, so one may still be lower."]}, "run_times": {"this_property": ["Our DFT code, r²SCAN single point with electric field gradients, 2 runs (5 atoms): 39 s (1,944 k-points) and 70 s (4,608 k-points) on 4 vCPUs (AMD EPYC).", "Our DFT code, r²SCAN single point (5 atoms, 972 k-points): 23 s on 4 vCPUs (AMD EPYC).", "Together these used 8.8 vCPU-minutes."]}}